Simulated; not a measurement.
{"formula": "Ti3N2", "space_group": "P-3m1", "property": "magnetic moments under pressure", "method": {"name": "r²SCAN, from cells of slightly less and more volume with the shape and atoms relaxed, at 0 K", "program": "dft", "known_error": "In our tests of r²SCAN on three strongly magnetic metals, the net moment's fall with pressure was within 12% of the measured one in two of them, but three times too small in YFe₂, and in 29 crystals whose d ln m/d ln V was 1 or more, another meta-GGA found no magnetic order in half, and typically differed by a factor of two in the rest."}, "caution": "Some of these results are doubtful; see the notes after them.", "structure": {"cell": {"a": 3.011, "c": 7.171}, "sites": [["Ti", "1a", 0, 0, 0], ["Ti", "2d", "1/3", "2/3", 0.326], ["N", "2d", "1/3", "2/3", 0.8268]], "relaxed_in": "r²SCAN", "starting_structure": "a calculated one from the Alexandria database"}, "values": {"log_moment_slope_with_log_volume": -1.41, "hydrostatic_bulk_modulus_GPa": 202}, "ground_state": {"method": "r²SCAN", "program": "dft", "energy_above_hull_meV_per_atom": 86, "magnetic_order": "ferromagnetic", "kind_of_order_is_decided_in_this_method": false}, "notes_on_the_results": {"notes": ["With 2% less and more volume (steps of 0.02 in ln V), and the shape and atoms relaxed, in the same magnetic order, the pressure changes by +4.23 and −3.83 GPa, which is a bulk modulus of 202 GPa. Each 1% of volume changes a by 0.36% and c by 0.28%.", "The integral of the spin density's size, which is 0.14 μB per atom, changes by +3.13% when squeezed and by −2.52% when stretched, so d ln m/d ln V is −1.41. The net moment changes by +0.035 and −0.024 μB per formula unit.", "Its elastic constants didn't settle whether the structure is mechanically stable, and these results are for it with its symmetry kept.", "The remaining notes are on the crystal's structure and ground state.", "Another structure of this formula, one built by analogy with a form of Hf₃N₂, in space group R-3m, lies 76 meV per atom below the crystal.", "The magnetic order is undecided, since a rougher run with opposed spins, which are slight within the atomic spheres, ended near or below parallel spins and wasn't followed up. DFT often gives a metal weak moments that the real one lacks, so this one's may not be real."]}, "run_times": {"this_property": ["r²SCAN relaxation in a fixed cell, 7 runs (5 atoms, 1,792 k-points, spin-polarised): from 8 s (1 step) to 21 s (4 steps) on 16 vCPUs, summing to 92 s."]}}